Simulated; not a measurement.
{"formula": "CoRhSi", "space_group": "P4/nmm", "property": "magnetic ground state among collinear orders", "method": {"name": "r²SCAN", "program": "dft", "known_error": "On metals of V to Ni other than oxides and halides in our tests, it told rightly whether a magnet has a net moment or is an antiferromagnet in 82 of 96, made strong magnets' net moments 14% too large on average, and gave moments to 13 of 22 that have no magnetic order. Its competing phases and elements may have used any of our builds. Put on one zero, their energies agreed within 0.13 meV per atom in nine of ten, but about one magnetic run in fifty ended in another state."}, "notes": ["The moments are spins alone, and a site's is that within a sphere whose radius is about 0.4 of its atom's shortest bond.", "r²SCAN puts the magnetic metals Cr, Fe and Co too low in energy beside many of their compounds, so one that has been made can seem unstable, most of all where that element is among its competing phases.", "Plain r²SCAN's moments in the antiferromagnetic metals that we tested were about right where the measured ones are large, but 1 to 2 μB too high where those are about 2 μB or less. Plain r²SCAN also gives moments, small or large, to many metals that have no magnetic order."], "caution": "Some of these results are doubtful; see the notes after them.", "structure": {"origin_choice": 2, "cell": {"a": 3.468, "c": 6.138}, "sites": [["Co", "2a", 0.75, 0.25, 0], ["Rh", "2c", 0.25, 0.25, 0.3538], ["Si", "2c", 0.25, 0.25, 0.7372]], "relaxed_in": "r²SCAN", "starting_structure": "a calculated one from the Alexandria database"}, "values": {"magnetic_order": "antiferromagnetic", "kind_of_order_is_decided_in_this_method": true, "net_moment_μB_per_formula_unit": 0.0, "site_moments_μB": {"Co": [1.54, -1.54], "Rh": [0.13, -0.13]}, "list_of_orders_from_another_structure_or_filling": [{"order": "spins opposed in none of the Co–Co pairs at 2.47 Å, none at 3.49 Å and all at 6.01 Å", "energy_meV_per_magnetic_atom": -15.2}, {"order": "parallel spins", "energy_meV_per_magnetic_atom": 0}, {"order": "spins opposed in 1/4 of the Co–Co pairs at 2.47 Å, half at 3.49 Å and none at 6.01 Å", "energy_meV_per_magnetic_atom": 4.0}, {"order": "the ground state's order (spins opposed in half of the Co–Co pairs at 2.47 Å, half at 3.49 Å and all at 6.01 Å)", "energy_meV_per_magnetic_atom": 16.1}, {"order": "spins opposed in all of the Co–Co pairs at 2.47 Å, none at 3.49 Å and none at 6.01 Å (1.0 μB on Co)", "energy_meV_per_magnetic_atom": 154}]}, "ground_state": {"method": "r²SCAN", "program": "dft", "energy_above_hull_meV_per_atom": 60}, "notes_on_the_results": {"notes": ["By their coarse meshes of k-points, the list's energies can be several meV off.", "The runs in the list of orders had another structure, spin state or filling of the orbitals than the ground state, so their energies don't measure the coupling of its spins.", "Spins are opposed in half of the Co–Co pairs at 2.45 Å and in half at 3.47 Å. The spins form (101) layers 1.5 Å apart, two up and two down.", "This is the lowest state found from ten collinear starts. The list's distances and energies, per Co, are from rougher runs with fewer k-points, on the structure to which parallel spins first relaxed. With the two compared states relaxed and with the full k-points, this state lies 4.2 meV per Co below parallel spins. The order that is lowest in the list ends 33 meV per Co above this one. It seems to lack the change of structure that this one has. So that difference may be no coupling of the spins, and the pattern of the opposed spins is in doubt. The list leaves out further states, from +27 up.", "Parallel spins gain 44 meV per Co by a distortion that changes the crystal's symmetry, to which an opposed order led, and the comparison allows for that.", "In its magnetic order, a distortion strains the crystal by up to 1.9% and shifts atoms by up to 0.07 Å, which is averaged out in the structure that is given."]}}